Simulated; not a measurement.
{"molecule": "NbOBr3", "what": "How tribromooxoniobium ionises, takes up an electron and breaks into ions, in the gas", "formula": "Br3NbO", "about": "Each species is calculated as one molecule in vacuum, in its lowest form found. Molecules are chosen to fill series, and some have never been made.", "series": ["The ions of MOBr3, in the gas", "The ions of Nb(O)X3, in the gas", "The ions of NbOBrₙ, in the gas", "Ions by the loss of O from MOBr3, in the gas", "Ions by the loss of O from Nb(O)X3, in the gas", "Ions by the loss of O from NbOBrₙ, in the gas", "Ions by the loss of Br from MOBr3, in the gas", "Ions by the loss of X from Nb(O)X3, in the gas", "Ions by the loss of Br from NbOBrₙ, in the gas"], "method": {"program": "PySCF 2.15.1, with density fitting. Our own code converges most of its orbitals, by direct minimisation, moves the atoms, and does some of its sums in a faster order.", "structures": "Relaxed in ωB97X-D3(BJ) and def2-TZVP (def2-SVP on C and H past 12 atoms), with core potentials beyond Kr, and with diffuse s and p functions for an anion. Differences of its forces gave the harmonic vibrations. Hirshfeld's charges and spins rest on spherical, spin-restricted Hartree–Fock atoms in their ground configurations, with fractional fillings.", "search": "A neutral's shapes, conformers and spins were searched with the learned potential OrbMol-v2, and then with DFT. Each ion was relaxed in its likely spins, first in def2-SVP, from the neutral's structure, from forms that the potential proposed and, with up to 8 atoms, from stretched and bent ones. It's the lowest form that any start reached, even if its bonds changed. Other isomers weren't searched for, and may lie lower.", "energies": "Differences of single points on those structures, with all electrons and scalar relativity (X2C), in x2c-TZVPPall with diffuse s, p and d functions (on H, x2c-TZVPall with a diffuse s). Each electronic state is the lowest found in ωB97X-D3(BJ), and the other methods start from it. Open shells are unrestricted, and so is a singlet where that was found to lower it. The main method is ωB97M-V, whose VV10 term is added after convergence, and B2GP-PLYP is a double hybrid. Each species has the spin that is lowest in ωB97M-V, unless all three other functionals put another lower. PBE0, and r²SCAN more so, tend to spread a hole or an extra electron too widely, which makes such ions too stable. An anion counts only if it holds its electron, in ωB97M-V and at its own structure, since the energy of one that doesn't depends on the basis.", "CCSD(T)": "On BHandHLYP's determinant of the same state, in x2c-QZVPPall with diffuse s to f functions (on H, x2c-TZVPPall with diffuse s and p). The empty orbitals are cut to the natural ones with fillings over about 10⁻⁴, and MP2 adds the rest. The valence is correlated, with the outer core of groups 1 to 12 and the filled d shell of groups 13 and 14. It isn't extrapolated to a complete basis.", "shared_terms": "Every method's value includes the same spin–orbit shift, from two-component X2C with Boettger's screening, in a split-valence basis, with 30% exact and 70% non-collinear Slater exchange, whose spin part is scaled where a transition metal's spin would otherwise change. In tests that scaling itself lowered a state by up to 0.14 eV (2% of an ionisation energy), and which states had it isn't recorded. The shift can also miss much of a degenerate level's lowering, which matters most in small radicals of heavy metals. Adiabatic values and thresholds are for 0 K, with the same unscaled zero-point energies. Vertical ones have none. An affinity is positive where the anion lies below the neutral.", "neutrals_whose_search_was_refined_in_PBE0-D3(BJ)_in_dft": ["NbOBr3", "NbBr3", "NbOBr2"]}, "checks_against_measurements": ["On 24 measured vertical ionisation energies of transition metals' compounds (d⁰ and d¹⁰ halides and oxides, metallocenes and two carbonyls), ωB97M-V is off by a mean of 0.22 eV (2.3%), which passes the limit of 5% that was set beforehand, as do its trends. It had no case like this one, so this counts as unchecked.", "On 23 measured adiabatic ionisation energies of transition metals' compounds (small oxides, carbonyls, Cp compounds and three monofluorides), ωB97M-V is off by a mean of 0.22 eV (2.9%), which passes the limit of 5% that was set beforehand, as do its trends. It had no case like this one, so this counts as unchecked.", "On 36 measured adiabatic electron affinities of transition metals' compounds (mostly oxides and carbonyls, with only two halides), ωB97M-V is off by a mean of 0.20 eV (9.8%), which passes the limit of 12% that was set beforehand, as do its trends. It had no case like this one, so this counts as unchecked.", "On 14 measured vertical detachment energies (two thirds of them of metal halides' closed-shell anions), ωB97M-V is off by a mean of 0.13 eV (2.7%), but that is too few to judge. It gave no value for 1 more. Its mean signed error is -2.0%, and its largest is 0.22 eV. Its differences between related molecules are 17% off, and 5 of the 5 that are clearly not zero have the right sign. The other methods' mean errors are PBE0-D3(BJ) 11.1% on 14, r²SCAN-D4 15.0% on 14, B2GP-PLYP-D3(BJ) 5.4% on 14, CCSD(T) 1.2% on 14.", "On 16 measured thresholds of dissociative ionisation (of halomethanes, three hydrides and three carbonyls), ωB97M-V is off by a mean of 0.25 eV (2.1%), which passes the limit of 3% that was set beforehand, as do its trends. It had no case like this one, so this counts as unchecked.", "Vertical affinities and the other thresholds have no check of their own."], "check_of_the_search": "120 of these molecules, of up to 25 atoms, were drawn at random and calculated again from other starts, with twice the search. Of 63 main-group ones, 59 kept their ionisation energies and adiabatic affinity within 0.05 eV (about 0.5% of an ionisation energy), and in 1 a value changed by over 0.2 eV or only one search found the ion. Of 57 with a transition metal, 54 kept their ionisation energies and adiabatic affinity within 0.05 eV (about 0.5% of an ionisation energy), and in none a value changed by over 0.2 eV or only one search found the ion.", "check_in_a_second_code": "Psi4 1.11 repeated ωB97M-V's single points for 56 small molecules drawn at random, from its own first guess and with no search for the electronic state. Of 99 adiabatic ionisation energies and affinities, 88 agree within 0.02 eV (about 0.2% of an ionisation energy, or 1% of an affinity), and 9 differ by over 0.1 eV. In 8 of those Psi4's total energies are the higher, as they would be if it stopped in a higher state. The median difference is 0.3 meV. ", "doubts": ["Some of these results are doubtful; see the notes after them."], "ionisation": {"vertical_ionisation_energy": {"eV": {"ωB97M-V": 11.0, "PBE0-D3(BJ)": 10.65, "r²SCAN-D4": 10.5, "B2GP-PLYP-D3(BJ)": 10.81, "CCSD(T)": 10.94}, "agreement": "They agree on its sign, and span 0.50 eV (5% of ωB97M-V's).", "of_which_eV": {"spin–orbit": -0.12}}, "adiabatic_ionisation_energy": {"eV": {"ωB97M-V": 10.68, "PBE0-D3(BJ)": 10.56, "r²SCAN-D4": 10.56, "B2GP-PLYP-D3(BJ)": 10.66, "CCSD(T)": 10.75}, "agreement": "They agree on its sign, and span 0.19 eV (2% of ωB97M-V's).", "of_which_eV": {"zero-point": -0.01, "spin–orbit": -0.03}}, "the_ion's_relaxation_from_the_neutral's_structure_in_ωB97M-V_eV": -0.4, "the_orbital_that_is_emptied_in_ωB97M-V": {"percent_on": {"Br 4p": 100}, "rms_radius_Å": 2.6, "without_that_electron_it_is_a": "doublet"}}, "attachment": {"vertical_electron_affinity": {"eV": {"ωB97M-V": 2.01, "PBE0-D3(BJ)": 1.86, "r²SCAN-D4": 1.66, "B2GP-PLYP-D3(BJ)": 1.66, "CCSD(T)": 1.81}, "agreement": "They agree on its sign, and span 0.35 eV (17% of ωB97M-V's).", "of_which_eV": {"spin–orbit": 0.0}}, "adiabatic_electron_affinity": {"eV": {"ωB97M-V": 2.55, "PBE0-D3(BJ)": 2.35, "r²SCAN-D4": 2.19, "B2GP-PLYP-D3(BJ)": 2.2, "CCSD(T)": 2.37}, "agreement": "They agree on its sign, and span 0.36 eV (14% of ωB97M-V's).", "of_which_eV": {"zero-point": 0.03, "spin–orbit": -0.01}}, "anion's_vertical_detachment_energy": {"eV": {"ωB97M-V": 2.93, "PBE0-D3(BJ)": 2.72, "r²SCAN-D4": 2.49, "B2GP-PLYP-D3(BJ)": 2.51, "CCSD(T)": 2.67}, "agreement": "They agree on its sign, and span 0.44 eV (15% of ωB97M-V's).", "of_which_eV": {"spin–orbit": -0.01}}, "the_ion's_relaxation_from_the_neutral's_structure_in_ωB97M-V_eV": -0.51, "the_extra_electron's_orbital_in_the_relaxed_anion_in_ωB97M-V": {"percent_on": {"Nb 4d": 69, "Br 4p": 24, "beyond the free atoms' filled and partly filled shells": 6}, "rms_radius_Å": 1.7, "without_that_electron_it_is_a": "singlet"}}, "breaking": {"a_threshold_is": "The least energy that an electron has to bring, for two parts at rest in their lowest forms. An ion can appear later than that, since no barrier or rate of breaking is calculated, and attachment happens only at the molecule's resonances, which aren't calculated either. A negative threshold means that the step gives out energy. To break a bond into neutrals or an ion pair, an electron usually has to excite the molecule first, which can take several eV more than the energy given. Only the breaks that are listed were calculated, and another, such as one within a ligand or the loss of H2 or HX, may need less.", "breaks": [{"parts": [{"species": "NbBr3", "name": "niobium tribromide", "spins": {"NbBr3": "triplet", "NbBr3⁺": "doublet", "NbBr3⁻": "quartet"}, "in_ωB97M-V_eV": {"adiabatic ionisation energy": 7.91, "adiabatic electron affinity": 2.39}}, {"species": "O", "name": "oxygen atom", "spins": {"O": "triplet", "O⁺": "quartet", "O⁻": "doublet"}, "in_ωB97M-V_eV": {"adiabatic ionisation energy": 13.79, "adiabatic electron affinity": 1.47}}], "thresholds": [{"bond dissociation energy at 0 K": "NbOBr3 → NbBr3 + O", "eV": {"ωB97M-V": 7.27, "PBE0-D3(BJ)": 7.27, "r²SCAN-D4": 7.65, "B2GP-PLYP-D3(BJ)": 7.78, "CCSD(T)": 7.64}, "agreement": "They agree on its sign, and span 0.51 eV (7% of ωB97M-V's).", "of_which_eV": {"zero-point": -0.11, "spin–orbit": -0.01}}, {"dissociative ionisation": "e⁻ + NbOBr3 → NbBr3⁺ + O + 2 e⁻", "eV": {"ωB97M-V": 15.18, "PBE0-D3(BJ)": 15.02, "r²SCAN-D4": 15.26, "B2GP-PLYP-D3(BJ)": 15.37, "CCSD(T)": 15.36}, "agreement": "They agree on its sign, and span 0.35 eV (2% of ωB97M-V's).", "of_which_eV": {"zero-point": -0.09, "spin–orbit": -0.01}, "dissociation_energy_of_NbOBr3⁺_into_these_in_ωB97M-V_eV": 4.5}, {"dissociative ionisation": "e⁻ + NbOBr3 → NbBr3 + O⁺ + 2 e⁻", "eV": {"ωB97M-V": 21.06, "PBE0-D3(BJ)": 21.1, "r²SCAN-D4": 21.34, "B2GP-PLYP-D3(BJ)": 21.43, "CCSD(T)": 21.15}, "agreement": "They agree on its sign, and span 0.37 eV (2% of ωB97M-V's).", "of_which_eV": {"zero-point": -0.11, "spin–orbit": -0.01}, "dissociation_energy_of_NbOBr3⁺_into_these_in_ωB97M-V_eV": 10.37}, {"dissociative attachment": "e⁻ + NbOBr3 → NbBr3⁻ + O", "eV": {"ωB97M-V": 4.88, "PBE0-D3(BJ)": 4.98, "r²SCAN-D4": 5.46, "B2GP-PLYP-D3(BJ)": 5.58, "CCSD(T)": 5.33}, "agreement": "They agree on its sign, and span 0.70 eV (14% of ωB97M-V's).", "of_which_eV": {"zero-point": -0.12, "spin–orbit": 0.01}, "dissociation_energy_of_NbOBr3⁻_into_these_in_ωB97M-V_eV": 7.43}, {"dissociative attachment": "e⁻ + NbOBr3 → NbBr3 + O⁻", "eV": {"ωB97M-V": 5.8, "PBE0-D3(BJ)": 5.9, "r²SCAN-D4": 6.16, "B2GP-PLYP-D3(BJ)": 6.41, "CCSD(T)": 6.25}, "agreement": "They agree on its sign, and span 0.61 eV (11% of ωB97M-V's).", "of_which_eV": {"zero-point": -0.11, "spin–orbit": -0.01}, "dissociation_energy_of_NbOBr3⁻_into_these_in_ωB97M-V_eV": 8.35}, {"ion pair": "e⁻ + NbOBr3 → NbBr3⁺ + O⁻ + e⁻", "eV": {"ωB97M-V": 13.71, "PBE0-D3(BJ)": 13.66, "r²SCAN-D4": 13.77, "B2GP-PLYP-D3(BJ)": 13.99, "CCSD(T)": 13.97}, "agreement": "They agree on its sign, and span 0.33 eV (2% of ωB97M-V's).", "of_which_eV": {"zero-point": -0.09, "spin–orbit": -0.01}}]}, {"parts": [{"species": "NbOBr2", "name": "dibromooxoniobium", "spins": {"NbOBr2": "doublet", "NbOBr2⁺": "singlet", "NbOBr2⁻": "triplet"}, "in_ωB97M-V_eV": {"adiabatic ionisation energy": 8.59, "adiabatic electron affinity": 2.34}}, {"species": "Br", "name": "bromine atom", "spins": {"Br": "doublet", "Br⁺": "triplet", "Br⁻": "singlet"}, "in_ωB97M-V_eV": {"adiabatic ionisation energy": 11.71, "adiabatic electron affinity": 3.23}}], "thresholds": [{"bond dissociation energy at 0 K": "NbOBr3 → NbOBr2 + Br", "eV": {"ωB97M-V": 3.62, "PBE0-D3(BJ)": 3.81, "r²SCAN-D4": 3.96, "B2GP-PLYP-D3(BJ)": 3.96, "CCSD(T)": 3.78}, "agreement": "They agree on its sign, and span 0.34 eV (9% of ωB97M-V's).", "of_which_eV": {"zero-point": -0.05, "spin–orbit": -0.15}}, {"dissociative ionisation": "e⁻ + NbOBr3 → NbOBr2⁺ + Br + 2 e⁻", "eV": {"ωB97M-V": 12.21, "PBE0-D3(BJ)": 12.26, "r²SCAN-D4": 12.31, "B2GP-PLYP-D3(BJ)": 12.28, "CCSD(T)": 12.26}, "agreement": "They agree on its sign, and span 0.10 eV (1% of ωB97M-V's).", "of_which_eV": {"zero-point": -0.02, "spin–orbit": -0.15}, "dissociation_energy_of_NbOBr3⁺_into_these_in_ωB97M-V_eV": 1.53}, {"dissociative ionisation": "e⁻ + NbOBr3 → NbOBr2 + Br⁺ + 2 e⁻", "eV": {"ωB97M-V": 15.33, "PBE0-D3(BJ)": 15.56, "r²SCAN-D4": 15.77, "B2GP-PLYP-D3(BJ)": 15.63, "CCSD(T)": 15.46}, "agreement": "They agree on its sign, and span 0.44 eV (3% of ωB97M-V's).", "of_which_eV": {"zero-point": -0.05, "spin–orbit": -0.2}, "dissociation_energy_of_NbOBr3⁺_into_these_in_ωB97M-V_eV": 4.65}, {"dissociative attachment": "e⁻ + NbOBr3 → NbOBr2⁻ + Br", "eV": {"ωB97M-V": 1.28, "PBE0-D3(BJ)": 1.54, "r²SCAN-D4": 1.8, "B2GP-PLYP-D3(BJ)": 1.81, "CCSD(T)": 1.54}, "agreement": "They agree on its sign, and span 0.53 eV (41% of ωB97M-V's).", "of_which_eV": {"zero-point": -0.06, "spin–orbit": -0.14}, "dissociation_energy_of_NbOBr3⁻_into_these_in_ωB97M-V_eV": 3.83}, {"dissociative attachment": "e⁻ + NbOBr3 → NbOBr2 + Br⁻", "eV": {"ωB97M-V": 0.39, "PBE0-D3(BJ)": 0.55, "r²SCAN-D4": 0.63, "B2GP-PLYP-D3(BJ)": 0.73, "CCSD(T)": 0.52}, "agreement": "They agree on its sign, and span 0.34 eV (87% of ωB97M-V's).", "of_which_eV": {"zero-point": -0.05, "spin–orbit": 0.01}, "dissociation_energy_of_NbOBr3⁻_into_these_in_ωB97M-V_eV": 2.94}, {"ion pair": "e⁻ + NbOBr3 → NbOBr2⁺ + Br⁻ + e⁻", "eV": {"ωB97M-V": 8.98, "PBE0-D3(BJ)": 9.0, "r²SCAN-D4": 8.98, "B2GP-PLYP-D3(BJ)": 9.04, "CCSD(T)": 9.0}, "agreement": "They agree on its sign, and span 0.06 eV (1% of ωB97M-V's).", "of_which_eV": {"zero-point": -0.02, "spin–orbit": 0.0}}]}], "notes": ["In ωB97M-V the lowest dissociative ionisation here is e⁻ + NbOBr3 → NbOBr2⁺ + Br + 2 e⁻, at 12.21 eV. It's the lowest in the other methods too.", "In ωB97M-V the lowest dissociative attachment here is e⁻ + NbOBr3 → NbOBr2 + Br⁻, at 0.39 eV. It's the lowest in the other methods too."]}, "structures": [{"species": "NbOBr3", "spin": "singlet", "in_ωB97X-D3(BJ)": {"parts": [{"part": "Nb", "count": 1, "Hirshfeld_charge_e": 0.72}, {"part": "O", "count": 1, "distances_Å": {"Nb–O": 1.667}, "Hirshfeld_charge_e": -0.33}, {"part": "Br", "count": 3, "distances_Å": {"Nb–Br": 2.412}, "Hirshfeld_charge_e": -0.13}], "angles_degrees": {"Br–Nb–Br": [111], "Br–Nb–O": [108]}, "zero_point_energy_eV": 0.169, "harmonic_wavenumbers_cm⁻¹": "69 70 97 202 204 274 361 361 1089", "atoms_Å": "Nb 0.000 0.000 0.000; O 0.396 -1.616 0.090; Br 0.122 0.655 -2.319; Br 1.593 1.226 1.333; Br -2.238 0.261 0.864"}}, {"species": "NbOBr3⁺", "spin": "doublet", "⟨S²⟩_in_ωB97M-V": 0.77, "starts_relaxed": {"by the learned potential": 22, "by DFT": 9}, "in_ωB97X-D3(BJ)": {"parts": [{"part": "Nb", "count": 1, "Hirshfeld_charge_e": 0.88, "Hirshfeld_spin": -0.03}, {"part": "O", "count": 1, "distances_Å": {"Nb–O": 1.65}, "Hirshfeld_charge_e": -0.26, "Hirshfeld_spin": 0.0}, {"part": "Br", "count": 2, "distances_Å": {"Nb–Br": 2.483}, "Hirshfeld_charge_e": 0.18, "Hirshfeld_spin": 0.51}, {"part": "Br", "count": 1, "distances_Å": {"Nb–Br": 2.365}, "Hirshfeld_charge_e": 0.03, "Hirshfeld_spin": 0.01}], "angles_degrees": {"Br–Nb–Br": [73, 122], "Br–Nb–O": [111, 112]}, "zero_point_energy_eV": 0.162, "harmonic_wavenumbers_cm⁻¹": "40 73 112 134 206 242 277 400 1124", "atoms_Å": "Nb 0.000 0.000 0.000; O 0.300 -1.622 -0.040; Br -0.856 0.839 -2.175; Br 1.691 1.138 1.201; Br -2.413 0.490 0.328"}}, {"species": "NbOBr3⁻", "spin": "doublet", "⟨S²⟩_in_ωB97M-V": 0.75, "starts_relaxed": {"by the learned potential": 22, "by DFT": 9}, "in_ωB97X-D3(BJ)": {"parts": [{"part": "Nb", "count": 1, "Hirshfeld_charge_e": 0.52, "Hirshfeld_spin": 0.83}, {"part": "O", "count": 1, "distances_Å": {"Nb–O": 1.692}, "Hirshfeld_charge_e": -0.45, "Hirshfeld_spin": -0.02}, {"part": "Br", "count": 1, "distances_Å": {"Nb–Br": 2.534}, "Hirshfeld_charge_e": -0.34, "Hirshfeld_spin": 0.03}, {"part": "Br", "count": 2, "distances_Å": {"Nb–Br": 2.534}, "Hirshfeld_charge_e": -0.37, "Hirshfeld_spin": 0.08}], "angles_degrees": {"Br–Nb–Br": [98, 111], "Br–Nb–O": [109, 117]}, "zero_point_energy_eV": 0.14, "harmonic_wavenumbers_cm⁻¹": "27 54 83 106 172 228 262 301 1026", "atoms_Å": "Nb 0.000 0.000 0.000; O 0.377 -1.628 0.263; Br 0.043 0.830 -2.393; Br 1.466 1.422 1.500; Br -2.218 0.503 1.118"}}], "notes_on_the_results": {"doubts": ["ωB97M-V is 0.45 eV from CCSD(T) for e⁻ + NbOBr3 → NbBr3 + O⁻ (and over 0.35 eV for 2 more thresholds), so the main value is unsure.", "CCSD(T) is unsure, since its triples move it by 0.90 eV for e⁻ + NbOBr3 → NbBr3⁻ + O (and over 0.6 eV for 2 more thresholds)."]}, "run_times": ["ωB97X-D3(BJ) relaxations of a neutral species, with its vibrations, and its single points in four functionals and with spin–orbit coupling, and its ions at that structure, its Hartree–Fock orbitals and its dipole in small fields, in PySCF, 2 runs (4 to 5 atoms): 1,006 to 1,022 s each on 8 vCPUs (AMD EPYC).", "CCSD(T) in a quadruple-zeta basis, in PySCF, 18 runs (4 to 5 atoms): 96 to 1,863 s each on 16 vCPUs (AMD EPYC, Intel Xeon).", "search over the ions' shapes, conformers and spins, with the learned potential OrbMol-v2, 3 runs (4 to 5 atoms): 23 to 25 s each on 4 vCPUs (AMD EPYC, Intel Xeon).", "ωB97X-D3(BJ) relaxations of a cation, with its vibrations, and its single points in four functionals and with spin–orbit coupling, in PySCF, 2 runs (4 to 5 atoms): 879 to 1,865 s each on 8 vCPUs (AMD EPYC).", "ωB97X-D3(BJ) relaxations of an anion, with its vibrations, and its single points in four functionals and with spin–orbit coupling, in PySCF, 2 runs (4 to 5 atoms): 1,135 to 1,317 s each on 8 vCPUs (AMD EPYC).", "ωB97X-D3(BJ) relaxations of a neutral species, with its vibrations, and its single points in four functionals and with spin–orbit coupling, and its ions at that structure, its Hartree–Fock orbitals and its dipole in small fields, in PySCF, 3 runs (1 to 4 atoms): 18 to 912 s each on 4 vCPUs (AMD EPYC).", "CCSD(T) in a quadruple-zeta basis, in PySCF, 6 runs (1 atoms): 5 to 16 s each on 4 vCPUs (AMD EPYC).", "ωB97X-D3(BJ) relaxations of a cation, with its vibrations, and its single points in four functionals and with spin–orbit coupling, in PySCF, 3 runs (1 to 4 atoms): 7 to 603 s each on 4 vCPUs (AMD EPYC).", "ωB97X-D3(BJ) relaxations of an anion, with its vibrations, and its single points in four functionals and with spin–orbit coupling, in PySCF, 3 runs (1 to 4 atoms): 10 to 2,216 s each on 4 vCPUs (AMD EPYC)."]}